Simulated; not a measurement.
{"material": "Fm-3m Co(111) on P4₂/mnm TaO₂(100)", "family": "joints between two conductors", "design": {"substrate": "TaO2", "film": "Co Fm-3m", "fit": 1}, "method": "One abrupt interface between two stoichiometric slabs in vacuum, at 0 K, with the film strained to the substrate. Indices are on the axes of each space group's standard setting. Each crystal was relaxed beforehand in r²SCAN+rVV10 in VASP. The learned potential PET-MAD ranked its faces and endings, and with D3 chose the arrangement, and but for magnetic metals and some other magnets set the film's thinning and inner displacements and each slab's far face, which DFT holds as they are. r²SCAN+rVV10 in our DFT code (PAW, 480 eV, dipole correction) relaxed up to 6 Å on each side of the interface, and the same atoms of each slab alone, for up to three pairs of endings. The values are those of the pair with the highest work of separation less the cost of its two cuts, which is the potential's less what the bare slabs gain in DFT.", "check_against_measurements": {"summary": "The works were compared with published values for 30 pairs. The 6 pairs of solid elements, whose values rest on estimated surface energies, were 0.27 J/m² off (root mean square), but the 24 of a metal on a carbide, nitride or boride, mostly measured as liquid drops and then raised by 28% (the median by which the solid metals' calculated surface energies exceed their liquids' measured surface tensions), were 1.3 J/m² too high on average, and their differences hardly beat predicting none (1.15 against 1.26 J/m²). The work functions of 41 faces, nearly all of elements, were 0.31 eV off, and 0.11 eV too low on average. Works between other compounds, and the distance, are unchecked. About a fifth of the library was added after this comparison: most of its magnets, ordered alloys and semimetals, every crystal of over 24 atoms, and those with Pr, Nd or a noble gas.", "properties": {"work of separation": {"bar": "missed, with an error in a change of 1.18 J/m², against a bar of 0.45 and 1.44 for predicting no change", "least_change_taken_as_resolved": "1.45 J/m²"}, "contact potential": {"bar": "missed, with an error in a change of 0.41 eV, against a bar of 0.30 and 0.82 for predicting no change", "least_change_taken_as_resolved": "0.45 eV"}}}, "warnings": ["Nothing tests how far the two crystals would react in time, or whether this interface could be grown. Other faces, endings or oxygen contents can give very different values."], "substrate": {"formula": "TaO2", "space_group": "P4_2/mnm", "lattice_lengths_A": [4.948, 4.948, 2.853], "face": "(100)", "cells_in_the_ending": 1, "outer_planes_before_relaxing": "O, Ta at 1.1 Å, O at 2.1 Å, O at 2.5 Å", "on_the_relaxed_bare_face": "each element's outermost atom lies at a depth of 0.0 Å for O and 1.4 Å for Ta", "bare_work_function_eV": 4.56}, "film": {"formula": "Co", "space_group": "Fm-3m", "lattice_lengths_A": [3.502, 3.502, 3.502], "face": "(111)", "cells_in_the_ending": 1, "outer_planes_before_relaxing": "Co, Co at 2.0 Å", "note": "The lattice lengths are the unstrained crystal's, and the bare levels the strained film's.", "bare_work_function_eV": 5.19}, "fit": "8 cells of Co(111) on 3 of TaO₂(100), with [10-1] along [010], in 42.4 Å² and 93 atoms; the film is strained by −0.1% and −0.2% in the plane and +0.2% along its normal", "values": {"work_of_separation_J_per_m2": 2.02, "shortest_distance_across_A": 1.99, "contact_potential_eV": 0.63}, "standard_errors": {}, "definitions": {"work_of_separation_J_per_m2": "The energy to part the interface into two relaxed slabs, with the film still strained.", "shortest_distance_across_A": "The shortest distance between an atom of the substrate and one of the film.", "contact_potential_eV": "The film's work function less the substrate's, on the bare faces that join."}, "search": ["the learned potential PET-MAD, with D3's dispersion, relaxed 32 placings, and has a work of separation of 2.12 J/m² for this one", "TaO₂ ends, before relaxing and in one cell of its face, in O, Ta at 1.1 Å, O at 2.1 Å, O at 2.5 Å", "the potential has no spin, and was given Ni in place of Co", "in the search, ferromagnetic Co kept its bulk's structure throughout"], "other_endings": [], "bonding": "shortest distance across 1.99 Å (Co–O, the film's atom first); contacts within 1.17 times their covalent radii and 0.7 Å of both atoms' shortest: Co–O 9.4 per nm² at 1.99–2.12 Å, Co–Ta 16.5 per nm² at 2.44–3.08 Å", "structure": {"cell_A": [[0.0, 4.948, 0.0], [-8.56, 0.0, 0.0], [0.0, 0.0, 38.4]], "symbols": "O Ta O O Ta O O Ta O O Ta O O Ta O O Ta O O Ta O O Ta O O Ta O O Ta O O Ta O O Ta O O Ta O O Ta O O Ta O Co Co Co Co Co Co Co Co Co Co Co Co Co Co Co Co Co Co Co Co Co Co Co Co Co Co Co Co Co Co Co Co Co Co Co Co Co Co Co Co Co Co Co Co Co Co Co Co", "substrate_atoms": 45, "positions_from_the_learned_potential_A": [[-4.28, 0.39, 7.41], [-5.7, 4.9, 8.65], [-4.28, 3.62, 9.34], [-5.71, 1.28, 10.0], [-4.28, 2.45, 11.02], [-5.71, 3.62, 11.99], [-4.28, 1.1, 12.44], [-5.71, 0.0, 13.49], [-4.28, 3.76, 14.35], [-5.71, 1.37, 15.0], [-4.29, 2.58, 15.98], [-5.71, 3.56, 16.65], [-4.28, 1.37, 17.62], [-5.73, 0.55, 18.8], [-4.28, 4.19, 19.07], [-1.42, 0.39, 7.41], [-2.85, 4.9, 8.65], [-1.42, 3.62, 9.34], [-2.86, 1.28, 10.0], [-1.43, 2.45, 11.02], [-2.86, 3.62, 11.99], [-1.43, 1.1, 12.44], [-2.85, 0.0, 13.49], [-1.41, 3.78, 14.42], [-2.86, 1.37, 15.0], [-1.33, 2.46, 15.95], [-2.86, 3.56, 16.65], [-1.37, 1.19, 17.54], [-2.83, 0.54, 18.8], [-1.69, 3.93, 18.92], [-7.13, 0.39, 7.41], [-8.56, 4.9, 8.65], [-7.13, 3.62, 9.34], [-0.0, 1.28, 10.0], [-7.13, 2.45, 11.02], [-0.0, 3.62, 11.99], [-7.14, 1.1, 12.44], [0.0, 0.0, 13.49], [-7.15, 3.78, 14.42], [-0.01, 1.3, 14.95], [-7.24, 2.47, 15.95], [-0.0, 3.66, 16.93], [-7.2, 1.19, 17.54], [-0.0, 4.88, 18.52], [-6.88, 3.94, 18.92], [-7.86, 1.48, 30.99], [-7.14, 0.24, 28.97], [-0.01, 0.24, 26.94], [-7.86, 1.48, 24.91], [-7.14, 0.24, 22.89], [-0.01, 0.24, 20.86], [-5.72, 0.24, 30.99], [-5.0, 3.95, 28.97], [-6.43, 3.95, 26.94], [-5.72, 0.24, 24.91], [-5.0, 3.95, 22.89], [-6.43, 3.95, 20.86], [-7.86, 3.95, 30.99], [-7.14, 2.72, 28.97], [-0.01, 2.72, 26.94], [-7.86, 3.95, 24.91], [-7.14, 2.72, 22.89], [-0.01, 2.72, 20.86], [-5.72, 2.72, 30.99], [-5.0, 1.48, 28.97], [-6.43, 1.48, 26.94], [-5.72, 2.72, 24.91], [-5.0, 1.48, 22.89], [-6.43, 1.48, 20.86], [-3.58, 1.48, 30.99], [-2.86, 0.24, 28.97], [-4.29, 0.24, 26.94], [-3.58, 1.48, 24.91], [-2.86, 0.24, 22.89], [-4.29, 0.24, 20.86], [-1.44, 0.24, 30.99], [-0.72, 3.95, 28.97], [-2.15, 3.95, 26.94], [-1.44, 0.24, 24.91], [-0.72, 3.95, 22.89], [-2.15, 3.95, 20.86], [-3.58, 3.95, 30.99], [-2.86, 2.72, 28.97], [-4.29, 2.72, 26.94], [-3.58, 3.95, 24.91], [-2.86, 2.72, 22.89], [-4.29, 2.72, 20.86], [-1.44, 2.72, 30.99], [-0.72, 1.48, 28.97], [-2.15, 1.48, 26.94], [-1.44, 2.72, 24.91], [-0.72, 1.48, 22.89], [-2.15, 1.48, 20.86]], "relaxed_positions_A": [[-4.28, 0.39, 7.41], [-5.7, 4.9, 8.65], [-4.28, 3.62, 9.34], [-5.71, 1.28, 10.0], [-4.28, 2.45, 11.02], [-5.71, 3.62, 11.99], [-4.28, 1.1, 12.44], [-5.71, 0.0, 13.49], [-4.29, 3.83, 14.44], [-5.74, 1.39, 14.91], [-4.27, 2.46, 15.97], [-5.7, 3.66, 16.81], [-4.3, 1.12, 17.43], [-5.72, 0.06, 18.52], [-4.28, 3.68, 19.0], [-1.42, 0.39, 7.41], [-2.85, 4.9, 8.65], [-1.42, 3.62, 9.34], [-2.86, 1.28, 10.0], [-1.43, 2.45, 11.02], [-2.86, 3.62, 11.99], [-1.43, 1.1, 12.44], [-2.85, 0.0, 13.49], [-1.43, 3.84, 14.44], [-2.83, 1.39, 14.91], [-1.52, 2.5, 15.99], [-2.87, 3.69, 16.8], [-1.42, 1.12, 17.43], [-2.85, 0.08, 18.51], [-1.42, 3.71, 18.84], [-7.13, 0.39, 7.41], [-8.56, 4.9, 8.65], [-7.13, 3.62, 9.34], [-0.0, 1.28, 10.0], [-7.13, 2.45, 11.02], [-0.0, 3.62, 11.99], [-7.14, 1.1, 12.44], [0.0, 0.0, 13.49], [-7.13, 3.84, 14.44], [0.0, 1.44, 14.95], [-7.06, 2.5, 15.99], [0.0, 3.54, 16.72], [-7.14, 1.11, 17.44], [-0.01, 5.09, 18.62], [-7.15, 3.69, 18.88], [-7.77, 1.06, 30.86], [-7.06, -0.18, 28.84], [0.07, -0.18, 26.81], [-7.78, 1.06, 24.81], [-7.02, -0.19, 22.84], [0.07, -0.12, 21.05], [-5.63, -0.18, 30.86], [-4.92, 3.53, 28.84], [-6.35, 3.53, 26.81], [-5.61, -0.18, 24.79], [-4.94, 3.51, 22.69], [-6.5, 3.51, 20.76], [-7.77, 3.53, 30.86], [-7.06, 2.3, 28.84], [0.07, 2.3, 26.81], [-7.78, 3.53, 24.82], [-7.09, 2.3, 22.78], [0.06, 2.2, 20.74], [-5.63, 2.3, 30.86], [-4.92, 1.06, 28.84], [-6.35, 1.06, 26.81], [-5.63, 2.29, 24.77], [-4.92, 1.07, 22.72], [-6.37, 1.08, 20.77], [-3.49, 1.06, 30.86], [-2.78, -0.18, 28.84], [-4.21, -0.18, 26.81], [-3.49, 1.06, 24.77], [-2.81, -0.17, 22.71], [-4.21, -0.17, 20.68], [-1.35, -0.18, 30.86], [-0.64, 3.53, 28.84], [-2.07, 3.53, 26.81], [-1.37, -0.18, 24.8], [-0.68, 3.52, 22.82], [-1.95, 3.53, 20.75], [-3.49, 3.53, 30.86], [-2.78, 2.3, 28.84], [-4.21, 2.3, 26.81], [-3.5, 3.53, 24.77], [-2.82, 2.31, 22.72], [-4.18, 2.25, 20.56], [-1.35, 2.3, 30.86], [-0.64, 1.06, 28.84], [-2.07, 1.06, 26.81], [-1.38, 2.3, 24.82], [-0.69, 1.1, 22.85], [-2.04, 1.06, 20.74]], "largest_force_eV_per_A": 0.086}, "run_times": ["structure search with the learned potential PET-MAD and D3 (93 atoms): 175 s on 16 vCPUs (AMD EPYC).", "r²SCAN+rVV10 relaxation of a slab in our DFT code, 4 runs (45 to 93 atoms): 76 to 3,832 s each on 16 vCPUs (Intel Xeon).", "r²SCAN+rVV10 single point of a slab in our DFT code (93 atoms): 14,517 s on 16 vCPUs (Intel Xeon).", "r²SCAN+rVV10 single point of a slab in our DFT code, 2 runs (45 to 48 atoms): 34 to 106 s each on 16 vCPUs (Intel Xeon)."]}